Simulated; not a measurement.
{"formula": "Cs2RbMnH6", "space_group": "I4/mmm", "property": "electric field gradients and quadrupole couplings", "method": {"name": "r²SCAN", "program": "dft", "known_error": "In our tests on 74 crystals, none a known magnet or with a U, 83 quadrupole couplings lay typically 10% from the measured ones, but small ones can be far off, and in four salts with nearly degenerate d orbitals Fe's Mössbauer splittings were mostly 1.6 to 3 times too large."}, "notes": ["The gradients are for atoms at rest. Vzz is the tensor's principal value of largest size. A coupling is the size of eQVzz/h, for the isotope's tabulated quadrupole moment Q (Stone, IAEA, INDC(NDS)-0833, 2021). A site's number counts its element's sites in the structure's order.", "The gradients are those of the magnetic state, whose order, uneven filling of the orbitals or slight distortion can give a site a gradient or an asymmetry that the structure's symmetry forbids. Where it makes a site's atoms differ, the largest is given. An NQR line leaves out the hyperfine field of that order, which would split it.", "Our tests had no ²H.", "The remaining notes are on the crystal's structure and ground state.", "r²SCAN can choose the wrong magnetic order, or give one to a crystal that really has none."], "caution": "The crystal's structure or ground state is in some doubt; see the notes after the results.", "structure": {"cell": {"a": 6.305, "c": 9.639}, "sites": [["Cs", "4d", 0, 0.5, 0.25], ["Rb", "2a", 0, 0, 0], ["Mn", "2b", 0, 0, 0.5], ["H", "4e", 0, 0, 0.2942], ["H", "8h", 0.3091, 0.3091, 0]], "relaxed_in": "r²SCAN", "starting_structure": "a calculated one from the Alexandria database"}, "values": {"sites": {"Cs": {"Vzz_1e21_V_per_m2": 1.69, "asymmetry": 0.0, "isotope": "133Cs", "quadrupole_coupling_size_MHz": 0.14, "highest_NQR_line_MHz": 0.03}, "Rb": {"Vzz_1e21_V_per_m2": -2.4, "asymmetry": 0.0, "isotope": "87Rb", "quadrupole_coupling_size_MHz": 7.74, "highest_NQR_line_MHz": 3.87}, "Mn": {"Vzz_1e21_V_per_m2": -0.54, "asymmetry": 0.0, "Vzz_axis": "along c", "isotope": "55Mn", "quadrupole_coupling_size_MHz": 4.32, "highest_NQR_line_MHz": 1.3}, "H1": {"Vzz_1e21_V_per_m2": 0.26, "asymmetry": 0.0, "isotope": "2H", "quadrupole_coupling_size_MHz": 0.018, "highest_NQR_line_MHz": 0.013}, "H2": {"Vzz_1e21_V_per_m2": 0.78, "asymmetry": 0.03, "isotope": "2H", "quadrupole_coupling_size_MHz": 0.054, "highest_NQR_line_MHz": 0.041}}}, "ground_state": {"method": "r²SCAN", "program": "dft", "energy_above_hull_meV_per_atom": 29, "magnetic_order": "antiferromagnetic"}, "notes_on_the_results": {"notes": ["By Löwdin's projections, Mn's d orbitals hold 5.28 electrons, and dxy + dx²−y² − (dxz + dyz)/2 − dz² is −0.19, with z along the axis of Vzz. These counts move charge from anions to cations, so they compare only between sites with like neighbours, and to about 0.03 electron. A positive imbalance makes Vzz more positive, but uneven p orbitals, which aren't counted, often outweigh it.", "The remaining notes are on the crystal's structure and ground state.", "The crystal's relaxation began in space group Fm-3m with 10 atoms in the primitive cell, and didn't keep that symmetry.", "Against the structure on which the magnetic orders were first compared, the lowest one's relaxation strains the crystal by up to 5.5% and shifts atoms by up to 0.11 Å.", "Calculated moments can open a gap as narrow as this crystal's in one that is really a metal, as r²SCAN's do in TaSe₂, though a real gap may also be wider."]}, "run_times": {"this_property": ["r²SCAN single point with electric field gradients (20 atoms, 100 k-points, spin-polarised): 15 s on 16 vCPUs (Intel Xeon).", "r²SCAN single point (20 atoms, 100 k-points, spin-polarised): 14 s on 16 vCPUs (Intel Xeon).", "Together these used 7.7 vCPU-minutes."]}}